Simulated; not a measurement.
{"formula": "MnCrGeO6", "space_group": "P4_2nm", "property": "effective masses", "method": {"name": "r²SCAN+U without spin–orbit coupling or phonons, as the bare bands' conductivity masses, averaged over each edge's carriers at 300 K", "program": "The DFT code and BoltzTraP2 26.3.1"}, "notes": ["A carrier's mass is the harmonic mean over directions.", "The distance to the next band is the least at one k-point, among the states within 0.1 eV of the edge.", "The moments are held in their order, which a real crystal may have lost at 300 K. Another order, even of nearly the same energy, can halve or double a heavy mass.", "Values are capped at 50 mₑ. A heavier mass is only rough, and the interpolation's noise can make it far too light.", "These masses can depend strongly on the U, and with the same U two codes differed by a quarter in one of our tests. Real carriers in such a crystal may hop as small polarons, which are left out.", "The remaining notes are on the crystal's structure and ground state.", "In our tests on oxides, the gap in r²SCAN with a U missed measured ones by 0.5 eV on average, and was about as often too wide as too narrow.", "r²SCAN+U can choose the wrong magnetic order, or give one to a crystal that really has none."], "caution": "Some of these results are doubtful; see the notes after them.", "structure": {"cell": {"a": 4.397, "c": 8.702}, "sites": [["Mn", "2a", 0, 0, 0], ["Cr", "2a", 0, 0, 0.332], ["Ge", "2a", 0, 0, 0.6642], ["O", "4c", 0.1956, 0.1956, 0.8307], ["O", "4c", 0.1959, 0.1959, 0.5004], ["O", "4c", 0.1966, 0.1966, 0.1644]], "relaxed_in": "r²SCAN+U (U = 1.7 eV on Mn and 1 eV on Cr)", "starting_structure": "a calculated one from the Alexandria database"}, "values": {"electron_mass_mₑ": 21, "electron_masses_by_direction_mₑ": {"in the ab plane": 15, "along c": "over 50"}, "electron_density_of_states_mass_mₑ": 19, "effective_density_of_conduction_states_at_300_K_per_cm3": 2.1e+21, "distance_to_the_next_conduction_band_of_its_spin_eV": 0.0, "hole_mass_mₑ": 7.8, "hole_masses_by_direction_mₑ": {"in the ab plane": 7.4, "along c": 8.7}, "hole_density_of_states_mass_mₑ": 5.2, "effective_density_of_valence_states_at_300_K_per_cm3": 3e+20, "distance_to_the_next_valence_band_of_its_spin_eV": 0.0}, "ground_state": {"method": "r²SCAN+U", "program": "dft", "energy_above_hull_meV_per_atom": 21, "magnetic_order": "antiferromagnetic"}, "notes_on_the_results": {"notes": ["Electrons: 14.8 mₑ in the ab plane and 130 along c, with a harmonic mean of 21.0. Their density-of-states mass, with all bands and valleys, is 19.2 mₑ. At the edge's own wavevector, the next band of its spin lies 0.04 eV higher. Among the states within 0.1 eV of the edge, that vertical distance falls to zero.", "The gap of these bands, 0.86 eV, is well under HSE06's, 2.17, but HSE06 can overstate the gaps of such compounds, so either may be the nearer.", "The magnetic cell is twice as large as the crystal's primitive cell. That folds the bands, so the next band can be the same one, brought from another wavevector."], "on_the_method": {"known_error": "We have no test on magnets or on bands as narrow as its electrons' and holes', whose masses depend strongly on the functional and the U, and whose real carriers often hop as small polarons."}}, "run_times": {"this_property": ["r²SCAN+U single point with band energies, 7 runs (36 atoms, 144 k-points, spin-polarised): from 28 s (bands at 1 k-point) to 4.6 min (bands at 320 k-points) on 16 vCPUs (AMD EPYC), summing to 14 min.", "BoltzTraP2, band interpolation and Boltzmann transport (36 atoms, 12 bands, 196 irreducible k-points): 10 s on 4 vCPUs (AMD EPYC).", "Together these used 3.7 vCPU-hours."]}}